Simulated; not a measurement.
{"formula": "C6H12N2NiO6", "space_group": "P2_1", "property": "surface energy and band edges", "of": {"face": "(0 0 1)", "termination": "H, with OH2 (out of CONH3) at 0.58 Å, C (out of CH) at 0.97 Å, COH at 2.49 Å, H (out of CH) at 2.78 Å, CNH (out of CONH3) at 3.07 Å and O at 4.16 Å beneath it as cut"}, "method": {"name": "r²SCAN+U+rVV10 (U = 2.4 eV on Ni) on a slab, with HSE06 for the band edges that are marked so", "program": "dft", "known_error": "Magnets with a gap are untested, and on ten faces of other crystals ionisation energies were on average 0.8 eV too low in r²SCAN and 0.4 eV off in HSE06, and up to 1.7 and 1.1 too low. No slab in those tests had a U."}, "notes": ["The slab was started in the crystal's magnetic order, and no other was tried at the face.", "Layers, chains or molecules can stay where the learned potential left them, with forces under the limit, so the outer atoms' moves are unsure.", "The moments are sizes, for each element's outermost atoms, however deep those lie. Each is within a sphere whose radius is about 0.4 of its atom's shortest bond, so a change in that bond at the face changes the value by that alone.", "The cut isn't flat, but goes round some atoms.", "The cut breaks only hydrogen bonds, 8.8 H···O (1.69 to 1.90 Å) per nm², for the two new faces together.", "With a U, the d or f electrons at a face may have several states, and no other was sought.", "The slab is bare and stoichiometric. A learned potential (PET-OMat) chose its cut and starting positions, from which r²SCAN+U+rVV10 relaxed it, with its middle held. A reconstruction may have been missed.", "The remaining notes are on the crystal's structure and ground state.", "In our tests on oxides of divalent Mn or Ni, the gap in r²SCAN with a U was mostly too narrow, by up to 1.8 eV.", "r²SCAN+U+rVV10 can choose the wrong magnetic order, or give one to a crystal that really has none."], "caution": "Some of these results are doubtful; see the notes after them.", "structure": {"cell": {"a": 5.623, "b": 8.124, "c": 9.776, "beta": 91.33}, "sites": [["N", "2a", 0.0401, 0, 0.3734], ["N", "2a", 0.3028, 0.0322, 0.0816], ["H", "2a", 0.0743, 0.1166, 0.69], ["H", "2a", 0.1044, 0.8821, 0.3757], ["H", "2a", 0.0879, 0.3955, 0.3713], ["H", "2a", 0.1555, 0.0724, 0.4291], ["H", "2a", 0.2378, 0.9368, 0.023], ["H", "2a", 0.2881, 0.3862, 0.5948], ["H", "2a", 0.3194, 0.904, 0.7673], ["H", "2a", 0.3644, 0.5009, 0.372], ["H", "2a", 0.3746, 0.52, 0.122], ["H", "2a", 0.4485, 0.9896, 0.1343], ["H", "2a", 0.4576, 0.7051, 0.2041], ["H", "2a", 0.4825, 0.7362, 0.9542], ["Ni", "2a", -0.0013, 0.0919, 0.1816], ["C", "2a", 0.1835, 0.5044, 0.4094], ["C", "2a", 0.1699, 0.2827, 0.9632], ["C", "2a", 0.1962, 0.4998, 0.5644], ["C", "2a", 0.3488, 0.6421, 0.6207], ["C", "2a", 0.3786, 0.1663, 0.9915], ["C", "2a", 0.4758, 0.103, 0.8571], ["O", "2a", 0.0221, 0.7574, 0.9757], ["O", "2a", 0.0655, 0.6503, 0.365], ["O", "2a", 0.2055, 0.3995, 0.8816], ["O", "2a", 0.2815, 0.704, 0.7358], ["O", "2a", 0.2887, 0.022, 0.7846], ["O", "2a", 0.474, 0.1877, 0.44]], "relaxed_in": "r²SCAN+U+rVV10 (U = 2.4 eV on Ni)", "starting_structure": "a measured one from the Crystallography Open Database", "slab": {"atoms": 162, "thickness_A": 29.3, "surface_cell": {"a": 5.62, "b": 8.12, "gamma": 90.0}}}, "values": {"surface_energy_J_per_m2": 0.21, "ionisation_energy_eV": 4.97, "electron_affinity_eV": 1.97, "ionisation_energy_hse06_eV": 5.71, "electron_affinity_hse06_eV": 1.44, "gap_at_face_eV": 3.0, "tensile_surface_stress_averaged_over_directions_N_per_m": 0.1, "outer_atoms_move_out_from_slab_middle_A": {"H": -3.81}, "moment_within_spheres_of_topmost_atoms_μB": {"Ni": 1.69}, "their_moment_within_spheres_in_the_crystal_μB": {"Ni": 1.66}}, "ground_state": {"method": "r²SCAN+U+rVV10", "program": "dft", "energy_above_hull_meV_per_atom": 141, "magnetic_order": "ferromagnetic", "kind_of_order_is_decided_in_this_method": false}, "notes_on_the_results": {"notes": ["Relaxing moves H atoms by up to 4.3 Å, so the values are of a face that has rearranged, and may no longer end as it was cut.", "The remaining notes are on the crystal's structure and ground state.", "The magnetic order is undecided, since the lowest states are too close to rank with confidence."]}, "run_times": {"this_property": ["The learned potential PET-OMat, first guess at the structure, which DFT may not use (54 atoms): 14 s on 4 vCPUs (AMD EPYC).", "The learned potential PET-OMat, screening and relaxations of candidate slabs, 6 runs: from 5 s (at most 96 atoms) to 13 min (at most 200 atoms, 12 faces) on 16 vCPUs, summing to 26 min.", "r²SCAN+U+rVV10 relaxation in a fixed cell, 6 runs (spin-polarised, cell with vacuum): from 95 s (108 atoms, 4 k-points, 9 steps) to 9.0 min (162 atoms, 4 k-points, 14 steps) on 16 vCPUs (Intel Xeon), summing to 30 min.", "r²SCAN+U+rVV10 single point, 12 runs (spin-polarised): from 27 s (54 atoms, 30 k-points) to 5.6 min (270 atoms, 6 k-points, cell with vacuum) on 16 vCPUs (Intel Xeon), summing to 23 min.", "r²SCAN+U+rVV10 single point with band energies, 5 runs (spin-polarised): from 20 s (54 atoms, 24 k-points, bands at 1 k-point) to 14 min (162 atoms, 9 k-points, bands at 14 k-points, cell with vacuum) on 16 vCPUs, summing to 27 min.", "HSE06 single point with band energies (54 atoms, 18 k-points, bands at 1 k-point, spin-polarised): 2.2 min on 16 vCPUs (Intel Xeon).", "HSE06 single point, 3 runs (spin-polarised, cell with vacuum): from 2.2 min (108 atoms, 6 k-points) to 8.6 min (162 atoms, 4 k-points) on 16 vCPUs, summing to 19 min.", "Together these used 34 vCPU-hours.", "These runs were for 3 cuts of its faces together."]}}